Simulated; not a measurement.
{"formula": "Sr2ScUS6", "space_group": "P2_1/c", "property": "refractive index and optical absorption", "method": {"name": "r²SCAN by independent particles, moved to HSE06's gap, without excitons, local fields, phonons or spin–orbit coupling", "program": "dft", "known_error": "We have no test on magnets, and in our tests on 54 other crystals with direct gaps over 1.2 eV, it missed the refractive index measured below the gap by 3% on average."}, "notes": ["In a magnet one shift for all transitions is crude, and those within an ion's own shell, which colour many such crystals, are missing. With uranium, spin–orbit coupling could lower the edge by anything from almost nothing to about 1.2 eV, and no value from this spectrum is corrected for that. If p, d or f levels of uranium form a band edge, spin–orbit coupling mixes them, which can brighten a weak or forbidden transition, though not one that parity forbids. r²SCAN misplaces the f levels of uranium, so the transitions from or to them are unreliable.", "Spin–orbit coupling, which is left out, splits a partly filled f shell, and may change the gap and this spectrum markedly.", "The onsets share the error of HSE06's gap. We have no test on such magnets, and in our tests on four magnetic dioxides of actinides HSE06 missed the measured gap by 0.3 eV on average.", "The remaining notes are on the crystal's structure and ground state.", "A partly filled 5f shell has several states in r²SCAN, and a calculation can end in one that is up to 0.1 eV per atom above the lowest, with another gap and another ranking of the magnetic orders.", "The ground state's moments on uranium are the spins alone, without the orbital moments that spin–orbit coupling brings. The real moments on uranium, and their order, may be quite different, or they may vanish.", "r²SCAN puts the filled 5f levels of uranium too high and the empty ones too low, so the real gap may be much wider than r²SCAN's.", "With spin–orbit coupling a gap in r²SCAN is usually too narrow, so it needn't be nearer the real one than the gap without.", "r²SCAN can choose the wrong magnetic order, or give one to a crystal that really has none."], "caution": "The crystal's structure or ground state is in some doubt; see the notes after the results.", "structure": {"cell": {"a": 6.838, "b": 7.254, "c": 12, "beta": 124.29}, "sites": [["Sr", "4e", 0.2238, 0.0775, 0.7484], ["Sc", "2a", 0, 0, 0], ["U", "2d", 0.5, 0, 0.5], ["S", "4e", 0.1398, 0.1982, 0.4481], ["S", "4e", 0.2534, 0.6961, 0.4477], ["S", "4e", 0.349, 0.0254, 0.2476]], "relaxed_in": "r²SCAN", "starting_structure": "a calculated one from the Alexandria database"}, "values": {"refractive_index_at_long_wavelengths": 2.44, "electronic_permittivity": 5.97, "refractive_index_at_589_nm": 2.63, "refractive_index_at_589_nm_by_polarisation": {"at 5° from a": 2.61, "along b": 2.64, "nearly perpendicular to the ab plane": 2.64}, "birefringence_at_long_wavelengths": 0.025, "birefringence_at_589_nm": 0.033, "abbe_number": null, "onset_of_direct_absorption_at_1_per_μm_eV": 3.04, "onset_above_band_gap_eV": 0.53, "onset_of_direct_absorption_at_10_per_μm_eV": 3.17, "direct_absorption_at_589_nm_per_μm": 0, "efficiency_of_an_ideal_solar_cell_0.5_μm_thick_by_direct_absorption_percent": 4.5}, "ground_state": {"method": "r²SCAN", "program": "dft", "energy_above_hull_meV_per_atom": 0, "magnetic_order": "antiferromagnetic"}, "notes_on_the_results": {"notes": ["Every transition is moved up by 1.16 eV, which makes the least direct gap 2.51 eV, as in HSE06. That is also its band gap.", "The transition across r²SCAN's least direct gap is forbidden or nearly so: its Kane energy 2|p|²/m is under 0.01 eV. The first transition at that point whose mean Kane energy is 1 eV or more lies 1.93 eV higher.", "Direct absorption that is under 1 per μm, but can still matter in a thick piece, begins at the least direct gap of 2.51 eV.", "The polarisations' onsets lie close together: their spread, from where one reaches 1 per μm to where all do, is 0.04 eV.", "Up to 10 eV, the mean ε₂, smoothed by 0.1 eV, has peaks of 6.4 at 3.9 eV and 6.6 at 5.2 eV.", "The mean index rises by 0.1868 from 656 to 486 nm, for an Abbe number of 8.7, which doesn't count, since the crystal absorbs at or near those wavelengths.", "Sunlight (AM1.5G) offers 6.1 mA/cm² above the band gap of 2.51 eV, of which a film 500 nm thick on a mirror, with no reflection at its front, absorbs 2.2. With only the radiative loss of a perfect absorber with that gap, a film's efficiency would be 4.5%.", "The remaining notes are on the crystal's structure and ground state.", "The ground state's band edges weren't searched for again with spin–orbit coupling, so its gap with that may be too wide."]}, "run_times": {"this_property": ["HSE06 single point with band energies, 2 runs (40 atoms, 9 k-points, bands at 8 k-points, spin-polarised): 19 to 32 min each on 32 vCPUs (Intel Xeon).", "PBEsol+U single point, 2 runs (40 atoms, 4 k-points, spin-polarised): 60 to 61 s each on 4 vCPUs (Intel Xeon).", "PBEsol+U search for the lowest filling of the orbitals (40 atoms, 4 k-points, spin-polarised, light settings): 2.0 min on 4 vCPUs (Intel Xeon).", "r²SCAN single point with independent-particle optics, 2 runs (40 atoms, 45 k-points, spin-polarised): 3.4 min (1 k-point for the optics, 167 empty bands) and 57 min (287 empty bands, k·p interpolation between the k-points) on 16 vCPUs (Intel Xeon).", "Together these used 44 vCPU-hours."]}}